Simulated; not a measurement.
{"material": "amorphous Mg₀.₇Si₀.₃O₁.₃ on GaN", "family": "amorphous insulators on GaN and silicon carbide", "design": {"channel": "GaN", "host": "Mg", "guest": "Si", "share": 0.3, "nitrogen": 0}, "what": "one cell of amorphous Mg₀.₇Si₀.₃O₁.₃", "formula": "Mg38O70Si16", "method": "Quenched from the melt with the learned potential PET-MAD, which also gave the vibrations, and relaxed with its cell in r²SCAN (our DFT code). The gap with vibrations is from one snapshot, so its difference from the gap at rest is noisy. A gap is at Γ. It passes over one filled level for every 20 anions, and up to as many empty ones that are spread over fewer than ten atoms. The optical permittivity is from r²SCAN in VASP.", "check_against_measurements": {"summary": "Barriers for holes were compared with 18 photoemission values from three groups, mostly of simple oxides on GaN. A change of insulator within one group's values was 0.63 eV off, against 1.03 eV for predicting no change, but among the metal oxides alone it was hardly better than predicting no change. Barriers for electrons failed the same check (1.6 eV off, no better than no change), and oxynitrides, the interface's own dipole and the other properties are unchecked.", "properties": {"barrier for holes": {"bar": "missed, with an error in a change of 0.63 eV, where 0.5 was allowed and predicting no change gives 1.03", "least_change_taken_as_resolved": "0.65 eV"}}, "failed": {"barrier for electrons": "an error in a change of 1.63 eV, against a bar of 0.50 and 1.60 for predicting no change"}}, "known_limit": "Against 12 measured cases on GaN and SiC, ten of this method's conduction edges were within about 0.8 eV, as often high as low. MgO's was about 3 eV too low, and that of an oxide of Al and Ti 1.5 eV too high. So a change in the barrier for electrons between insulators was no better than predicting none.", "caveats": ["By our own rule, a cell is partly crystallised if its cations' strongest Bragg peak is over half a perfect crystal's. Glassy ones have 0.15 to 0.4 of it, and some lie between.", "The hybrid's gaps of these glasses can miss those of real films by about 2 eV either way. Silica's is 9.9 eV against a measured 8.9 (Afanas'ev and Stesmans, 2000), and MgO's barriers on GaN are 2.3 eV for holes and 0.1 for electrons, against a measured 1.2 and 2.8 (Supardan and colleagues, 2019)."], "quench_ps": 14.4, "partly_crystallised": false, "density_g_cm3": 2.82, "optical_permittivity_zz": 2.641, "gap_ev": {"r2scan": 4.151, "hse06": 5.197, "dielectric_dependent_pbe0": 7.189, "dielectric_dependent_pbe0_with_vibrations": 6.988}, "cations": {"Mg": {"anions_around": 4.658, "median_bond_angstrom": 2.029}, "Si": {"anions_around": 4.0, "median_bond_angstrom": 1.621}}, "largest_force_left_ev_angstrom": 0.038, "structure_from_learned_potential": {"lattice_angstrom": [[11.371, 0.0, 0.0], [0.0, 11.371, 0.0], [0.0, 0.0, 11.371]], "sites_fractional": [["Mg", 0.2139, 0.3874, 0.8363], ["O", 0.7988, 0.0216, 0.4817], ["O", 0.3776, 0.0259, 0.6492], ["O", 0.7243, 0.7408, 0.0361], ["Mg", 0.2895, 0.6962, 0.5092], ["Mg", 0.6786, 0.2996, 0.9861], ["O", 0.775, 0.8058, 0.6201], ["Si", 0.6778, 0.9929, 0.4158], ["Mg", 0.7115, 0.8719, 0.208], ["Mg", 0.9582, 0.9081, 0.2164], ["Mg", 0.8693, 0.6273, 0.1752], ["O", 0.8511, 0.4662, 0.6453], ["O", 0.7335, 0.3982, 0.457], ["O", 0.5665, 0.5674, 0.957], ["Si", 0.1619, 0.2003, 0.4671], ["Mg", 0.8574, 0.7329, 0.7554], ["Mg", 0.7429, 0.5657, 0.991], ["O", 0.4887, 0.4428, 0.3184], ["Mg", 0.5684, 0.723, 0.8832], ["Mg", 0.0823, 0.5969, 0.038], ["O", 0.1738, 0.6717, 0.9165], ["Si", 0.1634, 0.3629, 0.1178], ["O", 0.0565, 0.2815, 0.1674], ["O", 0.451, 0.817, 0.9655], ["O", 0.8463, 0.2672, 0.2662], ["Si", 0.3387, 0.1616, 0.1332], ["O", 0.9889, 0.2629, 0.8362], ["Si", 0.1848, 0.7626, 0.2265], ["O", 0.7709, 0.4123, 0.9039], ["O", 0.1894, 0.451, 0.2269], ["Si", 0.5457, 0.332, 0.651], ["O", 0.2313, 0.8488, 0.5625], ["O", 0.4741, 0.7313, 0.7317], ["Mg", 0.2834, 0.795, 0.9584], ["O", 0.6307, 0.642, 0.4819], ["O", 0.712, 0.6505, 0.7913], ["O", 0.6799, 0.9329, 0.921], ["O", 0.4457, 0.7827, 0.4802], ["O", 0.5508, 0.0333, 0.4675], ["Mg", 0.6262, 0.7164, 0.6488], ["Mg", 0.0641, 0.8388, 0.5923], ["O", 0.8645, 0.7733, 0.29], ["O", 0.2701, 0.2201, 0.8501], ["Si", 0.1352, 0.6441, 0.7824], ["Mg", 0.7093, 0.4824, 0.7607], ["Mg", 0.4397, 0.2289, 0.9028], ["Si", 0.2309, 0.0004, 0.2919], ["Mg", 0.0238, 0.6578, 0.3541], ["Mg", 0.9482, 0.4327, 0.8991], ["Si", 0.792, 0.8551, 0.9848], ["O", 0.6865, 0.0397, 0.2847], ["O", 0.5403, 0.4739, 0.6723], ["Si", 0.6982, 0.0599, 0.8503], ["O", 0.3572, 0.9464, 0.3185], ["O", 0.0486, 0.0609, 0.9362], ["Mg", 0.9966, 0.1659, 0.6779], ["O", 0.0367, 0.7413, 0.74], ["O", 0.2181, 0.6814, 0.3389], ["Mg", 0.8156, 0.7508, 0.4605], ["Mg", 0.0005, 0.5427, 0.6027], ["O", 0.8353, 0.0978, 0.8495], ["O", 0.064, 0.7071, 0.1742], ["O", 0.5119, 0.3025, 0.5177], ["O", 0.2806, 0.2846, 0.094], ["Mg", 0.4565, 0.7713, 0.1356], ["Mg", 0.2226, 0.0719, 0.9186], ["O", 0.223, 0.9129, 0.85], ["Mg", 0.0411, 0.913, 0.8308], ["Mg", 0.5641, 0.5356, 0.1989], ["O", 0.1331, 0.8942, 0.2737], ["O", 0.1247, 0.4264, 0.9969], ["O", 0.2693, 0.3019, 0.4463], ["O", 0.9802, 0.6995, 0.5119], ["Si", 0.7957, 0.3522, 0.5772], ["O", 0.2454, 0.6461, 0.6914], ["Si", 0.5554, 0.7386, 0.4051], ["O", 0.2275, 0.078, 0.1725], ["Mg", 0.3057, 0.1905, 0.6868], ["Mg", 0.0601, 0.4026, 0.3397], ["O", 0.207, 0.0772, 0.4095], ["Si", 0.9372, 0.2, 0.1811], ["Si", 0.2514, 0.4283, 0.5328], ["O", 0.8878, 0.8427, 0.8831], ["O", 0.0698, 0.5145, 0.7739], ["Mg", 0.5322, 0.0868, 0.6311], ["O", 0.987, 0.9832, 0.6733], ["Mg", 0.8175, 0.969, 0.6431], ["Mg", 0.5203, 0.9707, 0.0035], ["O", 0.1169, 0.4663, 0.5003], ["Mg", 0.3294, 0.8637, 0.7141], ["O", 0.0465, 0.2435, 0.4036], ["Mg", 0.5084, 0.0258, 0.2728], ["O", 0.6135, 0.1458, 0.9253], ["O", 0.5506, 0.9113, 0.1571], ["O", 0.4085, 0.5436, 0.1131], ["O", 0.9193, 0.5717, 0.0118], ["Mg", 0.3981, 0.5675, 0.7319], ["O", 0.7274, 0.5172, 0.1699], ["O", 0.39, 0.095, 0.0171], ["Mg", 0.4343, 0.2916, 0.3675], ["O", 0.5123, 0.3516, 0.0035], ["O", 0.8836, 0.2003, 0.0453], ["O", 0.6594, 0.8448, 0.3937], ["O", 0.8797, 0.2387, 0.5668], ["Mg", 0.5686, 0.4758, 0.468], ["O", 0.2835, 0.7817, 0.1307], ["O", 0.5229, 0.6895, 0.2757], ["O", 0.43, 0.1763, 0.2401], ["Mg", 0.3638, 0.9425, 0.4945], ["O", 0.9411, 0.5195, 0.3039], ["O", 0.8386, 0.9265, 0.0963], ["Mg", 0.7972, 0.4257, 0.2979], ["O", 0.6694, 0.0359, 0.7147], ["Si", 0.4546, 0.485, 0.9888], ["O", 0.6886, 0.3127, 0.671], ["O", 0.3603, 0.4811, 0.8816], ["Mg", 0.3357, 0.5329, 0.284], ["O", 0.4813, 0.2343, 0.7305], ["Si", 0.9461, 0.1571, 0.9215], ["Mg", 0.8885, 0.1585, 0.4045], ["O", 0.1513, 0.183, 0.6059], ["O", 0.9615, 0.0776, 0.2475], ["O", 0.2823, 0.3887, 0.6647], ["O", 0.3404, 0.527, 0.4808]]}, "structure_after_r2scan": {"lattice_angstrom": [[11.273, 0.064, -0.071], [0.064, 11.129, -0.07], [-0.071, -0.07, 11.703]], "sites_fractional": [["Mg", 0.2149, 0.3897, 0.8403], ["O", 0.8052, 0.0173, 0.4769], ["O", 0.3748, 0.0241, 0.6491], ["O", 0.7417, 0.7331, 0.054], ["Mg", 0.2956, 0.699, 0.4893], ["Mg", 0.6863, 0.2908, 0.9869], ["O", 0.7732, 0.8053, 0.6173], ["Si", 0.678, 0.9973, 0.4164], ["Mg", 0.7171, 0.877, 0.2064], ["Mg", 0.9638, 0.9071, 0.2085], ["Mg", 0.8545, 0.6259, 0.1719], ["O", 0.8536, 0.4723, 0.6385], ["O", 0.7314, 0.3953, 0.4557], ["O", 0.5671, 0.5758, 0.9565], ["Si", 0.1603, 0.2081, 0.4694], ["Mg", 0.8494, 0.7369, 0.755], ["Mg", 0.7391, 0.5573, 0.9939], ["O", 0.4755, 0.4438, 0.3225], ["Mg", 0.5624, 0.7245, 0.8684], ["Mg", 0.0747, 0.5991, 0.042], ["O", 0.1451, 0.6891, 0.9227], ["Si", 0.1591, 0.3614, 0.1176], ["O", 0.0556, 0.2738, 0.1585], ["O", 0.4483, 0.8147, 0.9594], ["O", 0.8446, 0.2673, 0.2632], ["Si", 0.3394, 0.1621, 0.134], ["O", 0.9855, 0.2552, 0.8416], ["Si", 0.1934, 0.7642, 0.2226], ["O", 0.7698, 0.4071, 0.9004], ["O", 0.1828, 0.4511, 0.2255], ["Si", 0.5494, 0.3311, 0.6511], ["O", 0.2303, 0.8431, 0.5581], ["O", 0.473, 0.7326, 0.7215], ["Mg", 0.279, 0.7949, 0.954], ["O", 0.6308, 0.6409, 0.476], ["O", 0.7081, 0.6523, 0.7884], ["O", 0.6819, 0.9131, 0.919], ["O", 0.4481, 0.786, 0.4728], ["O", 0.5563, 0.0386, 0.4768], ["Mg", 0.6241, 0.7129, 0.6418], ["Mg", 0.0637, 0.839, 0.5938], ["O", 0.8633, 0.7802, 0.2857], ["O", 0.273, 0.2189, 0.8475], ["Si", 0.1264, 0.6411, 0.7923], ["Mg", 0.715, 0.4801, 0.7594], ["Mg", 0.4427, 0.2266, 0.9008], ["Si", 0.2338, 0.0056, 0.2959], ["Mg", 0.0073, 0.6778, 0.3414], ["Mg", 0.9501, 0.4271, 0.9057], ["Si", 0.7992, 0.8464, 0.99], ["O", 0.6824, 0.0455, 0.2893], ["O", 0.5442, 0.475, 0.6775], ["Si", 0.698, 0.0444, 0.8537], ["O", 0.3618, 0.9515, 0.3243], ["O", 0.0505, 0.0564, 0.9469], ["Mg", 0.9977, 0.1684, 0.681], ["O", 0.0224, 0.7194, 0.7236], ["O", 0.2376, 0.6778, 0.3255], ["Mg", 0.814, 0.7623, 0.4581], ["Mg", 0.9992, 0.5651, 0.5998], ["O", 0.8342, 0.0851, 0.8596], ["O", 0.067, 0.7134, 0.1753], ["O", 0.5083, 0.3057, 0.5217], ["O", 0.2817, 0.2875, 0.0942], ["Mg", 0.4631, 0.7611, 0.1237], ["Mg", 0.2238, 0.0725, 0.9162], ["O", 0.2208, 0.9131, 0.8435], ["Mg", 0.0402, 0.9116, 0.8362], ["Mg", 0.5612, 0.5255, 0.2058], ["O", 0.1395, 0.8943, 0.2777], ["O", 0.1248, 0.4275, 0.0002], ["O", 0.2702, 0.3088, 0.4537], ["O", 0.9805, 0.7143, 0.4983], ["Si", 0.7981, 0.3542, 0.5726], ["O", 0.2452, 0.6586, 0.7204], ["Si", 0.557, 0.7391, 0.3989], ["O", 0.2291, 0.081, 0.1791], ["Mg", 0.305, 0.1912, 0.6872], ["Mg", 0.0644, 0.4193, 0.3478], ["O", 0.2061, 0.0822, 0.4115], ["Si", 0.9343, 0.1986, 0.1791], ["Si", 0.2569, 0.4343, 0.5434], ["O", 0.8957, 0.8285, 0.8916], ["O", 0.0748, 0.5042, 0.7874], ["Mg", 0.5326, 0.0798, 0.6379], ["O", 0.9854, 0.9818, 0.6818], ["Mg", 0.8165, 0.9723, 0.6376], ["Mg", 0.5194, 0.9682, 0.0026], ["O", 0.1249, 0.4835, 0.5067], ["Mg", 0.3237, 0.851, 0.7108], ["O", 0.0473, 0.2556, 0.4017], ["Mg", 0.5088, 0.0216, 0.266], ["O", 0.6102, 0.1312, 0.9271], ["O", 0.5541, 0.9081, 0.151], ["O", 0.4132, 0.5443, 0.1089], ["O", 0.9144, 0.56, 0.0211], ["Mg", 0.394, 0.5648, 0.7252], ["O", 0.7216, 0.5053, 0.1693], ["O", 0.3865, 0.0935, 0.0192], ["Mg", 0.4343, 0.2863, 0.3722], ["O", 0.5183, 0.3514, 0.9989], ["O", 0.8767, 0.1998, 0.0457], ["O", 0.6597, 0.8471, 0.3898], ["O", 0.8845, 0.2377, 0.5638], ["Mg", 0.5524, 0.4794, 0.4733], ["O", 0.2862, 0.7852, 0.1247], ["O", 0.5265, 0.6893, 0.2719], ["O", 0.4335, 0.1783, 0.2375], ["Mg", 0.3624, 0.9443, 0.4974], ["O", 0.9361, 0.5268, 0.3051], ["O", 0.8405, 0.9333, 0.0925], ["Mg", 0.7951, 0.4262, 0.3018], ["O", 0.6705, 0.0261, 0.7205], ["Si", 0.4591, 0.4875, 0.9851], ["O", 0.6945, 0.3107, 0.6652], ["O", 0.3614, 0.4857, 0.8824], ["Mg", 0.3327, 0.5314, 0.2625], ["O", 0.4874, 0.2334, 0.7309], ["Si", 0.9439, 0.1512, 0.9274], ["Mg", 0.891, 0.1613, 0.3997], ["O", 0.1485, 0.1869, 0.6034], ["O", 0.9633, 0.0764, 0.2467], ["O", 0.2823, 0.389, 0.671], ["O", 0.3556, 0.5334, 0.512]]}, "run_times": ["r²SCAN and HSE06 on the channel's crystal in our DFT code (4 atoms): 11 s on 16 vCPUs (Intel Xeon).", "melt, quench and vibrations of the glass with PET-MAD, 6 runs (124 atoms): 2,793 to 3,827 s each on 4 vCPUs (AMD EPYC).", "r²SCAN relaxation of the glass in our DFT code, 6 runs (124 atoms): 147 to 289 s each on 16 vCPUs (AMD EPYC, Intel Xeon).", "levels of the glass in our DFT code, once with HSE06 and twice with dielectric-dependent PBE0, 6 runs (124 atoms): 283 to 440 s each on 16 vCPUs (AMD EPYC, Intel Xeon).", "melt and quench of the insulator on the channel with PET-MAD, 10 runs (308 atoms): 787 to 2,483 s each on 16 vCPUs (AMD EPYC, Intel Xeon).", "r²SCAN relaxation of the stack in our DFT code, 10 runs (398 atoms): 310 to 1,416 s each on 16 vCPUs (AMD EPYC, Intel Xeon)."]}